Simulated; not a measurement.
{"subject": "a clean grain boundary", "material": "Cu (fcc)", "boundary": "Σ29 (520)[001] symmetric tilt boundary", "method": "Plane-wave PAW DFT in our DFT code, at 0 K, without vibrations or spin–orbit coupling. The cell is a periodic bicrystal of 70 atoms, with two equivalent boundaries about 12 Å apart. r²SCAN relaxed its atoms (to 0.01 eV/Å, from a shaken start in place of the program's test for saddles) and its third vector, with the other two held at r²SCAN's bulk lattice. The boundary's energy is the bicrystal's excess over the perfect crystal, on the same k-points in the plane. The work of separation is the energy to part one boundary into two faces in the same repeat, so it has no plastic work and no larger reconstruction. The faces are as the cut leaves them, and may keep part of the boundary. r²SCAN relaxed the faces on a coarser mesh, and their energy is on the bicrystal's. The values in PBEsol and RPBE are single points on r²SCAN's structures, scaled evenly to each method's own bulk volume. The bicrystal's mesh has 96 k-points, a Gaussian smearing of 0.15 eV is extrapolated to none, and the smooth cutoff's middle is 450 eV in r²SCAN, 450 eV in PBEsol and 450 eV in RPBE. The search for lower electronic states was on for these energies.", "search": "Potentials only proposed the structures. 2,737 trials, many with annealing, varied the grains' slide and the boundary's number of atoms, in repeats of up to 2 coincidence cells. Most ran on the learned potential NEP89, and the learned potential PET-MAD ranked the best. The first two searches, which were independent, ended on the same energy. r²SCAN relaxed 5 candidates, and this is the lowest that ended soundly, or the simplest within 0.003 J/m² plus 0.7% of it. The cut is the weakest that the potential found among 57 flat and wavy ones, with the two weakest compared in r²SCAN.", "lab_check": "This sort missed its lab check, of clean boundaries in metals. The median of three of our higher-energy boundaries stood for a polycrystal. The energies were measured hot, and ours are at 0 K. Works of separation are unchecked.", "our_tests": "These are of samples from all our crystals. Of 62 boundaries searched again, about three times as long and from other seeds, 4 fell by 3 to 5% in energy and no other by over 1%. In 30, grains 1.7 times as thick changed the energy by 1.3% on average (at most 6.5%), and the excess volume by 0.03 Å (10% of its mean). Relaxing 13 again, with no symmetry and the program's own tolerances and test for saddles, left 12 within 0.5%, while one grain of the other transformed. On six, VASP's r²SCAN was within 3% of our DFT code's in the work of separation, and in the energy within 4%, or 0.003 J/m² for a twin of 0.02.", "geometry": {"relation": "The upper grain is the lower one turned by 180° about the boundary's normal.", "disorientation_deg": 43.6, "lower_grain's_directions": {"x": "[001]", "y": "[2-50]"}, "r²SCAN_lattice_constants_A": [3.576, 3.576, 3.576], "in_series": ["symmetric tilt about [001], at 43.6° (the tilt angle, which is 0° on (100))"]}, "boundary_energy_J_m2": {"r²SCAN": 1.059, "PBEsol": 1.105, "RPBE": 0.858}, "work_of_separation_J_m2": {"r²SCAN": 2.78, "PBEsol": 2.93, "RPBE": 1.93}, "agreement": "The methods agree on the sign of the boundary's energy, and span 23% of r²SCAN's value. The methods agree on the sign of the work of separation, and span 36% of r²SCAN's value.", "r²SCAN_form": {"about": "A bond joins atoms within 3.05 Å. An atom is disturbed if its nearest shells, of twelve or more atoms, lie, as a root mean square, over a tenth of the shortest bond from their places in either grain. A hole's radius is the distance from its middle to the nearest nucleus. Counts are for one boundary.", "excess_volume_A3_per_A2": 0.29, "repeat_in_coincidence_cells": 1, "repeat's_area_A2": 34.4, "the_boundary's_plane_is": "a mirror", "disturbed_atoms_per_nm2": 29.0, "net_bonds_missing_per_nm2": 8.7, "bonds_cut_in_separation_per_nm2": 61.0, "shortest_distances_A": {"bicrystal": {"Cu–Cu": 2.3}, "bulk": {"Cu–Cu": 2.53}}, "roomiest_hole's_radius_A": {"bicrystal": 1.99, "bulk": 1.79}}, "r²SCAN_sites": {"about": "The 11 most disturbed of the boundary's unlike sites, and then the bulk's.", "columns": ["element", "height_over_the_boundary_A", "in_each_repeat", "bonds", "shortest_bond_A", "mean_bond_A", "voronoi_volume_A3", "bader_charge_e"], "rows": [["Cu", 0.0, 1, 10, 2.45, 2.47, 11.5, -0.1], ["Cu", 0.0, 1, 9, 2.3, 2.39, 10.7, -0.13], ["Cu", 0.0, 1, 15, 2.48, 2.78, 14.0, 0.13], ["Cu", 0.0, 1, 14, 2.47, 2.73, 13.6, 0.12], ["Cu", 1.15, 2, 10, 2.31, 2.47, 11.7, -0.05], ["Cu", 1.3, 2, 12, 2.37, 2.58, 11.9, -0.01], ["Cu", 1.59, 2, 11, 2.45, 2.54, 12.3, 0.03], ["Cu", 2.11, 2, 12, 2.3, 2.56, 11.6, 0.0], ["Cu", 2.18, 2, 12, 2.44, 2.58, 12.0, 0.0], ["Cu", 2.86, 2, 12, 2.46, 2.57, 11.8, 0.01], ["Cu", 2.71, 2, 12, 2.45, 2.54, 11.5, 0.0], ["Cu", "bulk", null, 12, 2.53, 2.53, 11.4, 0.0]]}, "r²SCAN_other_forms": [{"repeat_in_coincidence_cells": 1, "boundary_energy_J_m2": 1.066, "excess_volume_A3_per_A2": 0.35}, {"repeat_in_coincidence_cells": 2, "boundary_energy_J_m2": 1.069, "excess_volume_A3_per_A2": 0.3}], "r²SCAN_structure": {"about": "The relaxed bicrystal, in Cartesian Å. One boundary lies at z = 11.91, and the other at about 0.", "cell": [[3.576, 0.0, 0.0], [1.788, 9.628, 0.0], [0.0, 0.0, 23.816]], "atoms": ["Cu 4.47 8.49 0.00", "Cu 2.68 4.30 0.00", "Cu 0.89 0.63 0.00", "Cu 4.47 6.01 0.00", "Cu 0.89 2.86 1.15", "Cu 2.68 6.86 1.30", "Cu 2.68 1.16 1.59", "Cu 4.47 5.10 2.11", "Cu 2.68 9.14 2.18", "Cu 2.68 3.47 2.71", "Cu 4.47 7.51 2.86", "Cu 0.89 1.79 3.34", "Cu 2.68 5.83 3.64", "Cu 2.68 0.16 3.92", "Cu 0.89 4.12 4.37", "Cu 2.68 8.17 4.55", "Cu 2.68 2.46 5.02", "Cu 4.47 6.51 5.23", "Cu 0.89 0.81 5.65", "Cu 2.68 4.81 5.95", "Cu 4.47 8.81 6.26", "Cu 0.89 3.12 6.68", "Cu 2.68 7.17 6.88", "Cu 2.68 1.46 7.36", "Cu 4.47 5.51 7.54", "Cu 2.68 9.46 7.99", "Cu 2.68 3.79 8.27", "Cu 4.47 7.84 8.57", "Cu 0.89 2.11 9.04", "Cu 2.68 6.16 9.20", "Cu 2.68 0.49 9.73", "Cu 0.89 4.53 9.79", "Cu 2.68 8.47 10.32", "Cu 2.68 2.77 10.61", "Cu 4.47 6.77 10.75", "Cu 0.89 1.13 11.91", "Cu 2.68 5.33 11.91", "Cu 4.47 9.00 11.91", "Cu 0.89 3.62 11.91", "Cu 4.47 6.77 13.06", "Cu 2.68 2.77 13.21", "Cu 2.68 8.47 13.49", "Cu 0.89 4.53 14.02", "Cu 2.68 0.49 14.09", "Cu 2.68 6.16 14.62", "Cu 0.89 2.11 14.77", "Cu 4.47 7.84 15.25", "Cu 2.68 3.79 15.55", "Cu 2.68 9.46 15.83", "Cu 4.47 5.51 16.28", "Cu 2.68 1.46 16.46", "Cu 2.68 7.17 16.93", "Cu 0.89 3.12 17.14", "Cu 4.47 8.81 17.56", "Cu 2.68 4.81 17.86", "Cu 0.89 0.81 18.16", "Cu 4.47 6.51 18.58", "Cu 2.68 2.46 18.79", "Cu 2.68 8.17 19.27", "Cu 0.89 4.12 19.45", "Cu 2.68 0.16 19.90", "Cu 2.68 5.83 20.18", "Cu 0.89 1.79 20.47", "Cu 4.47 7.51 20.95", "Cu 2.68 3.47 21.10", "Cu 2.68 9.14 21.64", "Cu 4.47 5.10 21.70", "Cu 2.68 1.16 22.23", "Cu 2.68 6.86 22.51", "Cu 0.89 2.86 22.66"]}, "run_times": ["search for the boundary's low forms, on the learned potential NEP89 (in LAMMPS) and the learned potential PET-MAD, 2 runs: 757 to 785 s each on 16 vCPUs (AMD EPYC, Intel Xeon).", "r²SCAN relaxation of the bulk, in our DFT code (1 atoms): 13 s on 16 vCPUs (AMD EPYC).", "r²SCAN relaxation of one form of the boundary, with single points of it and of the perfect crystal, in our DFT code, 3 runs (70 to 76 atoms): 145 to 204 s each on 16 vCPUs (AMD EPYC).", "r²SCAN relaxation of one form of the boundary, with single points of it and of the perfect crystal, in our DFT code, 2 runs (146 atoms): 187 to 281 s each on 32 vCPUs (AMD EPYC).", "r²SCAN single points of the bicrystal and the perfect crystal, in our DFT code, 2 runs (70 to 76 atoms): 854 to 1,367 s each on 16 vCPUs (AMD EPYC).", "search for the weakest cut, on the learned potential PET-MAD (70 atoms): 98 s on 16 vCPUs (AMD EPYC).", "r²SCAN relaxation and single point of the cleaved cell, in our DFT code, 2 runs (70 atoms): 749 to 772 s each on 16 vCPUs (AMD EPYC).", "PBEsol relaxation of the bulk, in our DFT code (1 atoms): 12 s on 16 vCPUs (AMD EPYC).", "PBEsol single points of the bicrystal and the perfect crystal, in our DFT code (70 atoms): 404 s on 16 vCPUs (AMD EPYC).", "PBEsol single point of the cleaved cell, in our DFT code (70 atoms): 460 s on 16 vCPUs (AMD EPYC).", "RPBE relaxation of the bulk, in our DFT code (1 atoms): 13 s on 16 vCPUs (AMD EPYC).", "RPBE single points of the bicrystal and the perfect crystal, in our DFT code (70 atoms): 615 s on 16 vCPUs (Intel Xeon).", "RPBE single point of the cleaved cell, in our DFT code (70 atoms): 402 s on 16 vCPUs (AMD EPYC).", "r²SCAN single points of the bicrystal and the perfect crystal, in our DFT code (146 atoms): 878 s on 32 vCPUs (AMD EPYC)."]}